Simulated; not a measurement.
{"formula": "SiS2", "space_group": "Ibam", "property": "point defect", "of": {"defect": "Ti on Si's site"}, "method": {"name": "r²SCAN+rVV10 supercell at one k-point, searched from several starting structures in PBEsol, corrected for its size, and set against HSE06's band edges", "program": "VASP 6.6.1, with our DFT code for the band edges and the permittivity, and pydefect 0.10.1 for the correction", "known_error": "This sort of defect wasn't checked systematically, but donors' levels deeper than 0.1 eV were 0.4 eV from measured ones on average, and anion vacancies' 0.6 eV; formation energies were 0.5 eV off for Schottky and Frenkel pairs, nearly all in halides, and a like calculation of neutral oxygen vacancies was 0.8 eV off."}, "notes": ["Charges from +2 to −2 were calculated, in a supercell of 48 atoms whose images lie 11.0 Å apart. There, at one mean-value k-point, away from Γ, VASP relaxed twelve defect structures with PBEsol, and then, with r²SCAN+rVV10, the best at each charge that the defect held. A relaxation stops, often at its first step in the second functional, once it is predicted to gain under 4 meV more in the first or 8 meV in the second, and that gain is counted. One that runs out of steps may have up to 50 meV left. The size correction (after Kumagai and Oba) uses a static permittivity of 3.7 to 7.7 by axis.", "Where Ti has a partly filled d or f shell, its levels are less sure, since r²SCAN misplaces such a shell.", "An electron that might trap itself beside it wasn't sought. Only the nearest neighbours are listed, so longer bonds may be left out. HSE06 often makes so wide a gap too narrow, by a few tenths of an eV or, in the widest, by over 2 eV, so levels may lie further from one edge or both than is given, and one just inside the true gap may be missed. The edges' error also passes into the formation energies of charged states, and of those with a shallow or localised carrier.", "The remaining notes are on the crystal's structure and ground state.", "The crystal lies 7 meV per atom above another structure of this formula, one from the Materials Project in space group P2_1/c, whose strongest bonds, judged by their lengths, form layers.", "A real form can lie above another if it is made at high pressure or temperature. DFT can also misrank two forms, as r²SCAN puts rutile above anatase, and hcp Co above bcc.", "The gap in r²SCAN+rVV10 is typically 20 to 30% too narrow, by our tests."], "caution": "Some of these results are doubtful; see the notes after them.", "structure": {"cell": {"a": 5.537, "b": 9.543, "c": 5.524}, "sites": [["Si", "4a", 0, 0, 0.25], ["S", "8j", 0.211, 0.1184, 0]], "relaxed_in": "r²SCAN+rVV10", "starting_structure": "a measured one from the Crystallography Open Database"}, "values": {"host_band_gap_eV": 3.84, "stable_charges": [0, -1], "transition_levels": [{"charges": "0/-1", "above_valence_band_eV": 2.93, "below_conduction_band_eV": 0.91}], "formation_energy_with_fermi_level_at_valence_band_top_eV": {"0": 0.89, "-1": 3.82}, "formation_energy_with_fermi_level_in_mid_gap_eV": 0.89, "growth_for_these_energies": {"favours_the_defect": "most", "chemical_potentials_from_elements_at_0_K_eV": {"Ti": -3.1, "Si": -0.8}, "in_equilibrium_with": ["solid TiS₂ from the Materials Project"]}, "unpaired_electrons": {"0": 0, "-1": 1}, "capture_of_a_carrier": {"charge_before": -1, "captures": "hole", "zero_phonon_line_eV": 2.93, "relaxation_energy_eV": 0.32, "mean_phonon_energy_meV": 50, "huang_rhys_factor": 6.4, "classical_barrier_to_nonradiative_capture_eV": 5.27, "emission_peak_if_radiative_eV": 2.61, "emission_width_at_300_K_eV": 0.35}}, "ground_state": {"method": "r²SCAN+rVV10", "program": "our DFT code", "energy_above_hull_meV_per_atom": 7, "magnetic_order": "none"}, "notes_on_the_results": {"notes": ["Aligned by the mean electrostatic potential, HSE06's valence-band top lies 0.45 eV below r²SCAN+rVV10's, and its conduction-band bottom 0.29 eV above r²SCAN+rVV10's, whose gap is 3.10 eV with the supercell's settings. Unless it is said below, a deep level stays put while those edges move, so its depth changes by that edge's shift.", "At a charge of 0, it has 4 S at 2.27 Å, where Si had 4 S at 2.13 Å. At a charge of −1, with one unpaired electron and 89% of the atoms' spin on one Ti, it has 4 S at 2.34 Å and 2 Si at 2.77 Å, where Si had 4 S at 2.13 Å and 2 Si at 2.76 Å.", "At a charge of −1 the defect can capture a hole from the valence-band top, which frees 2.93 eV. The atoms then move, by 1.4 amu^½ Å in mass-weighted distance, and give 0.32 eV to phonons, so the emission peaks at 2.61 eV. Of that relaxation, 0.11 eV is the correction for the cell's size, mostly for the ions' polarisation beyond it. The motion and its forces are only those within the cell. By the forces that set off that motion, the phonons' mean energy is 50 meV, and so the Huang–Rhys factor is 6.4. That makes the band 0.30 eV wide at half its height in the cold, and 0.35 eV at 300 K. The two states' parabolas cross 5.3 eV up, which is the classical barrier to capture without light. Any error in HSE06's gap passes into these energies. Stiff modes rule the phonons' mean energy, so the Huang–Rhys factor is a lower bound. In our tests in GaN, this method's emission peaks were 0.15 to 0.9 eV too low.", "With the Fermi level at the valence-band top, the formation energy is 8.67 eV at a charge of −2. By these runs that charge is never stable, and in a larger cell the defect may not keep it.", "With the Fermi level less than 0.02 eV below the conduction-band bottom its energy is below zero, so it would form until it had pushed the Fermi level back."]}, "run_times": {"this_property": ["Our DFT code, r²SCAN single point, 2 runs (6 atoms): 6 s (72 k-points) and 8 s (245 k-points) on 4 vCPUs (AMD EPYC).", "Our DFT code, r²SCAN single point with band energies, 3 runs (6 atoms): from 6 s (72 k-points, bands at 18 k-points) to 11 s (72 k-points, bands at 97 k-points) on 4 vCPUs (AMD EPYC), summing to 24 s.", "Our DFT code, HSE06 single point with band energies (6 atoms, 32 k-points, bands at 2 k-points): 6 s on 16 vCPUs (AMD EPYC).", "Our DFT code, r²SCAN DFPT Γ-point phonons, permittivity and Born charges with their ground state (6 atoms, 72 k-points, further k-points of its own for the field's response): 10 s on 16 vCPUs (AMD EPYC).", "pydefect, finite-size charge corrections, 16 runs: 1 to 3 s each on 4 vCPUs (AMD EPYC), summing to 36 s.", "Its runs, timed or not, include those on the perfect crystal, and any on an element, but not those behind its hull of competing phases."]}}